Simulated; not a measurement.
{"formula": "Ca5Ge3O11", "space_group": "P-1", "property": "large polarons", "method": {"name": "r²SCAN, by Fröhlich's model and Feynman's solution of it, from the band masses, the Born charges and the vibrations at Γ", "program": "dft", "known_error": "In our tests on six simple semiconductors and halides, the electrons' coupling lay within 20% of the value that follows from measurements in five (listed by Devreese, arXiv:cond-mat/0004497) and was half of it in CuCl (whose measured phonon we took from memory), and holes, edges of d or f bands and compounds of Pb, Bi or Po weren't tested."}, "notes": ["Masses are in electron masses, at the polar phonons' energy from each band edge, and α is the Fröhlich coupling. The model leaves out short-range forces, which can trap a carrier whatever its α.", "Here k is in the reciprocal vectors of the cell that is given.", "The remaining notes are on the crystal's structure and ground state.", "The gap in r²SCAN is typically 20 to 30% too narrow, by our tests."], "structure": {"cell": {"a": 6.959, "b": 6.983, "c": 11.016, "alpha": 85.4, "beta": 84.54, "gamma": 77.55}, "sites": [["Ca", "2i", 0.0044, 0.0318, 0.2433], ["Ca", "2i", 0.0753, 0.4511, 0.7543], ["Ca", "2i", 0.289, 0.7013, 0.0043], ["Ca", "2i", 0.3177, 0.6741, 0.4934], ["Ca", "2i", 0.4589, 0.0941, 0.7673], ["Ge", "2i", 0.194, 0.1829, 0.4636], ["Ge", "2i", 0.2063, 0.2138, 0.0158], ["Ge", "2i", 0.4536, 0.4268, 0.2674], ["O", "2i", 0.0103, 0.6868, 0.8948], ["O", "2i", 0.025, 0.7119, 0.6053], ["O", "2i", 0.1322, 0.1525, 0.8766], ["O", "2i", 0.165, 0.1577, 0.6211], ["O", "2i", 0.2473, 0.578, 0.2114], ["O", "2i", 0.2833, 0.9664, 0.3876], ["O", "2i", 0.2934, 0.994, 0.1027], ["O", "2i", 0.3657, 0.3415, 0.4237], ["O", "2i", 0.3737, 0.3617, 0.9629], ["O", "2i", 0.3996, 0.778, 0.7956], ["O", "2i", 0.4089, 0.427, 0.6695]], "relaxed_in": "r²SCAN", "starting_structure": "a measured one from the Crystallography Open Database"}, "values": {"electron_frohlich_coupling": 2.52, "electron_polaron_binding_meV": 146, "electron_polaron_mass_m_e": 0.81, "hole_frohlich_coupling": null, "hole_polaron_binding_meV": null, "hole_polaron_mass_m_e": null, "mean_longitudinal_polar_phonon_meV": 56}, "ground_state": {"method": "r²SCAN", "program": "dft", "energy_above_hull_meV_per_atom": 10, "magnetic_order": "none"}, "notes_on_the_results": {"notes": ["ε∞ is 3.16 and ε₀ is 11.0, and 1/ε∞ − 1/ε₀, as a mean over directions, is 0.225. The longitudinal polar modes that screen most lie between 26 and 103 meV. One mean stands for them only roughly.", "Electrons, at Γ: the conductivity mass is 0.49, and α uses ⟨√m⟩² = 0.48. Summed over the polar modes, α is 2.52, and with a mean phonon of 56 meV the length √(ħ/2mω) is 11.9 Å. The polaron is bound by 146 meV, and its mass is 0.81.", "Holes, at Γ: the conductivity mass is 3.5, and α uses ⟨√m⟩² = 5.0. Summed over the polar modes, α is 7.95, and with a mean phonon of 57 meV the length √(ħ/2mω) is 3.6 Å. The polaron is bound by 552 meV, and its mass is 350. With the band's anisotropy, the coupling adds to the polaron's mass, to first order, as α = 13.77 would in a round band. By direction and band, the masses run from about 0.87 to 63 or more, so one mass stands for them only roughly. The polaron's binding and mass are unsure, since so strongly coupled a carrier may well trap itself and hop, which a large polaron's model doesn't describe. Many carriers would lie further from the edge than the band was followed, so the conductivity mass and the polaron's mass are rough. None of these numbers for the holes counts as a value, since in r²SCAN another valley at the zone-boundary point k = (0, 0.5, 0), or a flat stretch of the band, lies within 0.05 eV of their edge, and the model leaves that out.", "Each band within 0.12 eV of an edge is calculated out to 0.4 Å⁻¹ from it, and interpolated smoothly between the calculated directions. The conductivity mass is from the carriers' mean squared speed in those bands, by Boltzmann's weights. Their kT is set to two fifths of the phonons' energy, so that a parabolic band's current would be carried at that energy.", "For the coupling and the range of masses, a band is taken as a parabola in each direction, which understates α and the polaron's mass where it flattens further out. Where it doesn't reach the phonons' energy, the parabola is fitted where it comes nearest to that, and is rough. In the coupling, a split-off band counts by its Boltzmann factor at 300 K, or is left out if it's over 0.04 eV away and flat in some direction. A polaron's mass is the conductivity mass times the factor that Feynman's whole solution gives for the ellipsoid that best fits its band."]}, "run_times": {"this_property": ["r²SCAN DFPT Γ-point phonons, permittivity and Born charges with their ground state (38 atoms, 18 k-points, 32-point k-mesh for the field's response in a reduced basis): 29 min on 16 vCPUs (AMD EPYC).", "r²SCAN single point with band energies, 4 runs (38 atoms, 18 k-points): from 14 s (bands at 44 k-points) to 66 s (bands at 189 k-points) on 16 vCPUs (AMD EPYC), summing to 2.7 min.", "Together these used 8.5 vCPU-hours."]}}